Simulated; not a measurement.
{"formula": "SrMgCoF6", "space_group": "P-31c", "property": "band gap and magnetic moments under pressure", "method": {"name": "r²SCAN+U (U = 2.3 eV on Co), from cells of slightly less and more volume with the shape and atoms relaxed, at 0 K", "program": "dft", "known_error": "In our tests of r²SCAN on nine mostly stiff crystals without moments, the gap's dE/d ln V was on average 1.0 eV from the measured one and its dE/dP 7 meV per GPa, though a soft crystal's error per GPa can be many times that, and those tests say nothing of a magnet's slopes."}, "notes": ["The remaining notes are on the crystal's structure and ground state.", "In our tests on five chlorides and bromides, the gap in r²SCAN with a U was up to 1.5 eV too narrow. We have tested no fluoride, whose gap may be several eV too narrow.", "r²SCAN+U can choose the wrong magnetic order, or give one to a crystal that really has none."], "caution": "Some of these results are doubtful; see the notes after them.", "structure": {"cell": {"a": 5.3, "c": 10.347}, "sites": [["Sr", "2b", 0, 0, 0], ["Mg", "2c", "1/3", "2/3", 0.25], ["Co", "2d", "2/3", "1/3", 0.25], ["F", "12i", 0.0083, 0.3667, 0.1446]], "relaxed_in": "r²SCAN+U (U = 2.3 eV on Co)", "starting_structure": "a calculated one from the Alexandria database"}, "values": {"gap_slope_with_pressure_meV_per_GPa": -10.4, "gap_slope_with_log_volume_eV": 0.76, "least_direct_gap_slope_with_log_volume_eV": 0.78, "log_moment_slope_with_log_volume": -0.01, "hydrostatic_bulk_modulus_GPa": 73.3}, "ground_state": {"method": "r²SCAN+U", "program": "dft", "energy_above_hull_meV_per_atom": 25, "band_gap_eV": 4.08, "magnetic_order": "ferromagnetic", "kind_of_order_is_decided_in_this_method": false}, "notes_on_the_results": {"notes": ["With 2% less and more volume (steps of 0.02 in ln V), and the shape and atoms relaxed, in the same magnetic order, the pressure changes by +1.53 and −1.41 GPa, which is a bulk modulus of 73.3 GPa. Each 1% of volume changes a by 0.24% and c by 0.53%.", "The r²SCAN+U gap changes by −16 meV when squeezed and by +15 meV when stretched, so dE/d ln V is 0.76 eV and dE/dP is −10.4 meV per GPa.", "The least direct gap changes by −16 meV when squeezed and by +15 meV when stretched, so its dE/d ln V is 0.78 eV and its dE/dP is −10.6 meV per GPa.", "The integral of the spin density's size, which is 0.34 μB per atom, changes by +0.01% when squeezed and by −0.01% when stretched, so d ln m/d ln V is −0.01. The net moment doesn't change.", "A slope of under 1 eV in the volume is within the method's error, so even its sign is unsure.", "The remaining notes are on the crystal's structure and ground state.", "The magnetic order is undecided, since the lowest states are too close to rank with confidence."]}, "run_times": {"this_property": ["r²SCAN+U relaxation in a fixed cell, 5 runs (18 atoms, 196 k-points, spin-polarised): from 13 s (1 step) to 30 s (4 steps) on 16 vCPUs (AMD EPYC), summing to 1.8 min.", "r²SCAN+U single point with band energies, 3 runs (18 atoms, 196 k-points, spin-polarised): from 17 s to 22 s (both of those: bands at 32 k-points) on 16 vCPUs (AMD EPYC), summing to 57 s.", "Together these used 43 vCPU-minutes."]}}